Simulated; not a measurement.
{"series": "Decomposition of AlBr(L)2 in the gas", "what_changes": "the ligand L", "about": "These values are gathered from the members' own records, and the series may have further members that aren't given here. A pair of members is compared in the methods that have both. The methods disagree on it if two put it in opposite orders, each by more than any stated margin, and it's otherwise too close to tell if one is within that margin. Signs are counted likewise. A percentage is null where the mean size is within the margin. Agreement between methods doesn't show that they're right.", "quantities": [{"quantity": "log10 of the forward rate per second of the first step of decomposition, or of a ceiling on it, at 300 °C", "methods_and_checks": ["Single points in Gaussian bases in the DFT code, on PBE0-D3(BJ) structures, for the single steps that a search with the learned potential OrbMol-v2 found likeliest. Saddles have transition-state theory's rates, and bonds that break without one a ceiling, from rejoining at every collision. The rates are for 10 Pa of the vapour in 100 Pa of N2, and are forward ones alone, so less is lost where the products rejoin. Surfaces, chains and routes of several steps aren't counted, and can be far faster. Against 5 measured rates of silanes' and aluminium alkyls' eliminations at high pressure, the rates were off by a mean factor of 18.1 in ωB97M-V, 19.8 in PBE0-D3(BJ) and 86.0 in r²SCAN-D4. As free-energy barriers, in ωB97M-V, 8 differences between them of over 0.2 eV (0.68 on average) were 29% off, and 100% had the right sign. So ωB97M-V missed our pass mark (tenfold, with differences under 50% off and 85% right in sign). No transition metal's rate was checked, nor the slowing at low pressure."], "members": [{"member": "Al(C2H5)2Br", "note": "In ωB97M-V at 300 °C the fastest is Al(C2H5)2Br → AlH(C2H5)Br + C2H4, which has the rate of its saddle. It's for single molecules, with no oligomer counted.", "ωB97M-V": 0.0, "PBE0-D3(BJ)": 0.6, "r²SCAN-D4": 1.6, "ωB97M(2)": -0.5, "CCSD(T)": -0.2}, {"member": "Al(CH3)2Br", "note": "In ωB97M-V at 300 °C the fastest is Al(CH3)2Br → Al(CH3)Br + CH3, which has only a ceiling. It's for single molecules, with no oligomer counted.", "ωB97M-V": -14.2, "PBE0-D3(BJ)": -12.2, "r²SCAN-D4": -11.0, "ωB97M(2)": -13.9, "CCSD(T)": -13.3}, {"member": "Al(CH3CH(CH2)CH3)2Br", "note": "In ωB97M-V at 300 °C the fastest is Al(CH3CH(CH2)CH3)2Br → AlH(CH3CH(CH2)CH3)Br + CH3C(CH2)CH3, which has the rate of its saddle. It's for single molecules, with no oligomer counted.", "ωB97M-V": 2.4, "PBE0-D3(BJ)": 3.1, "r²SCAN-D4": 4.2, "ωB97M(2)": 2.1, "CCSD(T)": 2.1}, {"member": "Al(N(CH3)2)2Br", "note": "In ωB97M-V at 300 °C the fastest is Al(N(CH3)2)2Br → AlH(N(CH3)2)Br + CH3NCH2, which has the rate of its saddle. It's for single molecules, with no oligomer counted.", "ωB97M-V": -2.5, "PBE0-D3(BJ)": -1.9, "r²SCAN-D4": -1.0, "ωB97M(2)": -2.9, "CCSD(T)": -2.8}, {"member": "AlBrCl2", "note": "In ωB97M-V at 300 °C the fastest is AlBrCl2 → AlCl2 + Br, which has only a ceiling. It's for single molecules, with no oligomer counted.", "ωB97M-V": -23.6, "PBE0-D3(BJ)": -22.9, "r²SCAN-D4": -23.2, "ωB97M(2)": -23.8, "CCSD(T)": -24.0}, {"member": "AlBrI2", "note": "In ωB97M-V at 300 °C the fastest is AlBrI2 → AlBrI + I, which has only a ceiling. It's for single molecules, with no oligomer counted.", "ωB97M-V": -15.6, "PBE0-D3(BJ)": -15.5, "r²SCAN-D4": -15.1, "ωB97M(2)": -16.4, "CCSD(T)": -16.3}, {"member": "AlH2Br", "note": "In ωB97M-V at 300 °C the fastest is AlH2Br → AlH + HBr, which has the rate of its saddle. It's for single molecules, with no oligomer counted. Its own record has doubts.", "ωB97M-V": -14.2, "PBE0-D3(BJ)": -13.4, "r²SCAN-D4": -14.6, "ωB97M(2)": -14.8, "CCSD(T)": -14.2}], "agreement": {"margin": 0.5, "all methods": {"on_each_member's_sign": {"agree": 6, "disagree": 0, "too_close_to_tell": 1}, "on_each_pair's_order": {"agree": 19, "disagree": 0, "too_close_to_tell": 2}}, "PBE0-D3(BJ) against ωB97M-V": {"on_each_member's_sign": {"agree": 6, "disagree": 0, "too_close_to_tell": 1}, "on_each_pair's_order": {"agree": 20, "disagree": 0, "too_close_to_tell": 1}, "mean_difference": 0.786, "mean_absolute_difference_as_percent_of_the_mean_size": 7.6, "mean_absolute_difference_in_changes_between_members_as_percent_of_their_mean_size": 5.1}, "r²SCAN-D4 against ωB97M-V": {"on_each_member's_sign": {"agree": 6, "disagree": 0, "too_close_to_tell": 1}, "on_each_pair's_order": {"agree": 19, "disagree": 0, "too_close_to_tell": 2}, "mean_difference": 1.23, "mean_absolute_difference_as_percent_of_the_mean_size": 13.0, "mean_absolute_difference_in_changes_between_members_as_percent_of_their_mean_size": 12.2}, "ωB97M(2) against ωB97M-V": {"on_each_member's_sign": {"agree": 6, "disagree": 0, "too_close_to_tell": 1}, "on_each_pair's_order": {"agree": 20, "disagree": 0, "too_close_to_tell": 1}, "mean_difference": -0.357, "mean_absolute_difference_as_percent_of_the_mean_size": 4.3, "mean_absolute_difference_in_changes_between_members_as_percent_of_their_mean_size": 3.6}, "CCSD(T) against ωB97M-V": {"on_each_member's_sign": {"agree": 6, "disagree": 0, "too_close_to_tell": 1}, "on_each_pair's_order": {"agree": 20, "disagree": 0, "too_close_to_tell": 1}, "mean_difference": -0.143, "mean_absolute_difference_as_percent_of_the_mean_size": 3.9, "mean_absolute_difference_in_changes_between_members_as_percent_of_their_mean_size": 4.7}}}]}